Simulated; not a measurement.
{"property": "binding energies and charge levels of a defect pair", "host": "α-quartz SiO₂", "formula": "SiO2", "space_group": "P3_221", "defect": "B on a site of Si next to a vacancy of O", "symbol": "B_Si–v_O", "method": "The defects' values and the gaps are calculated by DFT, and not measured. The main ones are the hybrid HSE06's, with PBE0's and r²SCAN's beside them where those were obtained. The program is the DFT code, a plane-wave PAW code, at 420 eV, with one mean-value k-point in each supercell. In every functional the cell is held at r²SCAN's lattice, and the host's sites and the distances between them are r²SCAN's. At each charge r²SCAN relaxed many starts in the small cell (sites, bonds made or broken, spins and random moves), and the best of those in the main cell. HSE06 then relaxed the best few at the charges that might be stable, with further starts where a carrier might settle on one atom. PBE0, whose gap is wider, relaxed HSE06's lowest states again. Charged cells have Kumagai and Oba's correction (Phys. Rev. B 89, 195205), by our own code, with the static permittivity. Band edges are the perfect crystal's in the same functional, a hybrid's from a coarse mesh plus r²SCAN's change to a fine one, and they aren't shifted to the measured gap. As a check of the size, r²SCAN's lowest structures were relaxed again in the large cell. There is no spin–orbit coupling, dispersion term or vibrational energy. Each run's spin is collinear and fixed. Open shells with no net spin were tried only on dangling bonds in a covalent crystal, or where some moments had turned over by themselves. Holes on separate anions were mostly tried only with parallel spins, so their net spin is undecided.", "known_error": "Against 60 measured levels of pairs, most of them in Si and none a deep one in an oxide, this method's HSE06 missed by 0.09 eV on average and by at most 0.42, so close levels or spins may be in the wrong order, and 14 of the 60 came out metastable or at or beyond a band's edge. Against 18 measured binding energies HSE06 missed by 0.21 eV on average and by at most 0.74, nearly always binding too strongly. Other functionals' values weren't checked against measurements. Levels in wide-gap oxides and nitrides are probably less sure, since they move with the share of exact exchange. The large cell moved about 95% of r²SCAN's levels and bindings by 0.09 eV or less, though it tends to move a layered host's further. Searching 61 defects again, with three times the random moves, found a lower state in HSE06 for 5 of them, by 0.2 to 0.5 eV, and at 7 of 183 stable charges.", "definitions": "The two parts are nearest neighbours of their kinds of site, and an interstitial lies beside its partner or on an atom beside it. A binding energy is the separate parts' energy less the pair's, so it's positive where they attract. At a fixed charge the parts share it in the cheapest way that their counted states allow, which may leave a hole (h⁺) or an electron (e⁻) to the crystal. At a given Fermi level each has its own stable charge, and electrons come and go at that level. A neutral defect is the lowest of its neutral state and its charged ones with their carriers given to the crystal, at the band's edge or self-trapped. Each charge has the lowest sites, shape and spin that were found for it, so a level may join states on unlike sites. Levels are thermodynamic. Stable charges, structures and unlabelled values are HSE06's. A level at or just beyond an edge is of a localised state, and may lie inside the real gap, above all where HSE06's is too narrow. Another functional's values are for the same charges, from its own valence band, and may lie outside its own gap. They're left out where no such state was obtained in it, or its lowest isn't counted. A state isn't counted if a carrier has over 30% of its weight spread on the far half of the atoms, so shallow, hydrogen-like levels are missing, and such a donor or acceptor shows as charged across the gap. Nor is one in which the host breaks down at an extreme charge, by joining its anions with more holes than the parts bring or by further atoms leaving their sites, though most that have a milder charge's shape do count, as do most pairs with v_O at +2. Such states weren't searched in full. A state's energy is its cell's less the perfect cell's, with its electrons exchanged at the valence band's top and no reservoir for its atoms. Its nearest atoms are in Å from its middle. An atom's moment is the spin in its share of the cell, which can be a neighbour's dangling bond's. A small v is a vacancy.", "notes_with_values_in_HSE06_unless_they_name_another_method": ["Some of these results are doubtful; see the notes after them."], "band_gap_eV": {"HSE06": 7.78, "PBE0": 8.55, "r2SCAN": 6.6}, "binding_energies": {"at_fixed_charge": [{"reaction": "B_Si(-1) + v_O(+2) → B_Si–v_O(+1)", "binding_eV": {"HSE06": 4.79, "PBE0": 4.8, "r2SCAN": 4.78, "r2SCAN_in_the_large_cell": 4.73}}, {"reaction": "B_Si(0) + v_O(0) → B_Si–v_O(0)", "binding_eV": {"HSE06": 3.18, "PBE0": 3.18, "r2SCAN": 3.16, "r2SCAN_in_the_large_cell": 3.11}}, {"reaction": "B_Si(-1) + v_O(0) → B_Si–v_O(-1)", "binding_eV": {"HSE06": -0.16, "PBE0": -0.16, "r2SCAN": -0.14, "r2SCAN_in_the_large_cell": -0.09}}], "by_fermi_level_in_HSE06": [{"fermi_level": "the valence band's top", "reaction": "B_Si(+1) + v_O(+2) + 2 e⁻ → B_Si–v_O(+1)", "doubt": "Undecided, since in HSE06 it would move by -0.7 eV with the rearranged states that aren't counted.", "binding_eV": {"HSE06": 2.64}}, {"fermi_level": "mid-gap", "reaction": "B_Si(-1) + v_O(0) → B_Si–v_O(+1) + 2 e⁻", "binding_eV": {"HSE06": 1.92}}, {"fermi_level": "the conduction band's bottom", "reaction": "B_Si(-1) + v_O(-1) → B_Si–v_O(-1) + e⁻", "doubt": "Undecided, since in HSE06 it would move by -0.3 eV with the rearranged states that aren't counted.", "binding_eV": {"HSE06": -0.19}}], "between_neutral_defects_in_HSE06": {"binding_eV": {"HSE06": 3.18}, "with_their_carriers_in_the_crystal": []}}, "stable_charges_in_HSE06": [1, 0, -1], "charge_transition_levels": [{"transition": "(+1/0)", "above_valence_band_eV": {"HSE06": 4.62, "PBE0": 5.02, "r2SCAN": 3.67, "r2SCAN_in_the_large_cell": 3.55}, "below_conduction_band_in_HSE06_eV": 3.16}, {"transition": "(0/-1)", "above_valence_band_eV": {"HSE06": 5.24, "PBE0": 5.63, "r2SCAN": 4.47, "r2SCAN_in_the_large_cell": 4.39}, "below_conduction_band_in_HSE06_eV": 2.55}], "parts_alone": {"B_Si": {"stable_charges_in_HSE06": [1, 0, -1], "charge_transition_levels": [{"transition": "(+1/0)", "above_valence_band_eV": {"HSE06": 0.26, "PBE0": 0.63, "r2SCAN": -0.12, "r2SCAN_in_the_large_cell": -0.11}, "below_conduction_band_in_HSE06_eV": 7.52}, {"transition": "(0/-1)", "above_valence_band_eV": {"HSE06": 1.89, "PBE0": 2.29, "r2SCAN": 1.17, "r2SCAN_in_the_large_cell": 1.18}, "below_conduction_band_in_HSE06_eV": 5.89}]}, "v_O": {"stable_charges_in_HSE06": [2, 0, -1], "charge_transition_levels": [{"transition": "(+2/0)", "above_valence_band_eV": {"HSE06": 2.45, "PBE0": 2.85, "r2SCAN": 1.61, "r2SCAN_in_the_large_cell": 1.56}, "below_conduction_band_in_HSE06_eV": 5.33}, {"transition": "(0/-1)", "above_valence_band_eV": {"HSE06": 7.75, "PBE0": 8.15, "r2SCAN": 6.79, "r2SCAN_in_the_large_cell": 6.83}, "below_conduction_band_in_HSE06_eV": 0.04}], "levels_of_metastable_charges_between": [{"transition": "(+2/+1)", "above_valence_band_eV": {"HSE06": 3.26, "r2SCAN": 2.36}, "below_conduction_band_in_HSE06_eV": 4.52}, {"transition": "(+1/0)", "above_valence_band_eV": {"HSE06": 1.64, "r2SCAN": 0.86}, "below_conduction_band_in_HSE06_eV": 6.14}], "levels_at_or_just_beyond_an_edge_in_HSE06": [{"transition": "(-1/-2)", "above_valence_band_eV": {"HSE06": 8.12, "PBE0": 8.53, "r2SCAN": 7.24, "r2SCAN_in_the_large_cell": 7.22}, "below_conduction_band_in_HSE06_eV": -0.34, "below_conduction_band_in_PBE0_eV": 0.02}]}}, "states": [{"method": "HSE06", "charge": 2, "stable_for_fermi_levels_eV": null, "net_spin_μB": 1, "structure": "One Si lies between the sites, with 4 O at 1.58 to 1.81 Å. One B lies 0.65 Å from a 4-fold site of Si, with 3 O at 1.33 to 1.38 Å. A 2-fold site of O is empty, 3.00 Å from the Si and 2.24 Å from the B. A 4-fold site of Si is empty, 1.39 Å from the Si and 3.63 Å from the B. The two empty sites are 1.62 Å apart. Those two atoms are 4.96 Å apart. Its largest moments, in μB, are 0.46 on O, 0.24 on O and 0.11 on O.", "energy_eV": {"HSE06": 1047.869}, "of_which_Kumagai_Oba_correction_eV": 1.055}, {"method": "HSE06", "charge": 1, "stable_for_fermi_levels_eV": [0.0, 4.62], "net_spin_μB": 0, "structure": "One Si lies between the sites, with 4 O at 1.58 to 1.81 Å. One B lies 0.67 Å from a 4-fold site of Si, with 3 O at 1.35 to 1.37 Å. A 2-fold site of O is empty, 3.00 Å from the Si and 2.27 Å from the B. A 4-fold site of Si is empty, 1.39 Å from the Si and 3.67 Å from the B. The two empty sites are 1.62 Å apart. Those two atoms are 5.01 Å apart.", "energy_eV": {"HSE06": 1047.348}, "of_which_Kumagai_Oba_correction_eV": 0.268, "nearest_atoms": ["Si -1.26 1.27 -1.49", "B 1.15 -1.96 1.48", "O 0.05 -1.81 2.25", "O 2.36 -1.55 1.96", "O 1.06 -2.50 0.23", "O -1.61 1.91 -0.09", "O -1.65 -0.25 -1.57", "O 0.26 1.48 -1.94", "O -2.19 2.24 -2.70"], "next_state_found": {"method": "HSE06", "higher_by_eV": {"HSE06": 0.97}, "net_spin_μB": 0, "structure": "One B lies 0.57 Å from a 4-fold site of Si, with 3 O at 1.36 to 1.37 Å. A 2-fold site of O is empty, 2.18 Å from the B."}}, {"method": "HSE06", "charge": 0, "stable_for_fermi_levels_eV": [4.62, 5.24], "net_spin_μB": 1, "structure": "One B lies 0.57 Å from a 4-fold site of Si, with 3 O at 1.36 to 1.37 Å. A 2-fold site of O is empty, 2.18 Å from the B. Its largest moments, in μB, are 0.69 on Si.", "energy_eV": {"HSE06": 1051.968}, "of_which_Kumagai_Oba_correction_eV": 0, "nearest_atoms": ["B 0.68 0.33 -0.79", "O 1.60 0.40 0.22", "O -0.07 1.43 -1.04", "O 0.50 -0.80 -1.54", "Si -2.14 -0.09 1.41"], "next_state_found": {"method": "HSE06", "higher_by_eV": {"HSE06": 0.11}, "net_spin_μB": 1, "structure": "One B lies 0.62 Å from a 4-fold site of Si, with 3 O at 1.36 to 1.37 Å. A 2-fold site of O is empty, 2.23 Å from the B. Its largest moments, in μB, are 0.68 on Si."}}, {"method": "HSE06", "charge": -1, "stable_for_fermi_levels_eV": [5.24, 7.78], "net_spin_μB": 0, "structure": "One B lies 0.37 Å from a 4-fold site of Si, with 3 O at 1.45 to 1.47 Å and 1 Si at 2.26 Å. A 2-fold site of O is empty, 1.29 Å from the B.", "energy_eV": {"HSE06": 1057.204}, "of_which_Kumagai_Oba_correction_eV": 0.449, "nearest_atoms": ["B 0.34 0.19 -0.51", "Si -1.47 0.01 0.84", "O 1.55 0.36 0.27", "O 0.03 1.47 -1.16", "O 0.50 -0.86 -1.53"]}], "search": {"charges_tried": [-3, -2, -1, 0, 1, 2, 3], "r2SCAN_relaxations_in_the_small_cell": 339, "r2SCAN_relaxations_in_the_main_cell": 40, "HSE06_relaxations": 15}, "host_crystal": {"lattice": "relaxed in r²SCAN", "primitive_cell_Å": ["4.9208 0.0000 0.0000", "-2.4604 4.2615 0.0000", "0.0000 0.0000 5.4165"], "atoms_Å": ["Si 2.3079 0.0000 3.6110", "Si -1.1539 1.9987 1.8055", "Si 1.3064 2.2628 0.0000", "O -1.0889 3.1153 2.9720", "O 0.3069 1.7608 1.1665", "O 0.7820 3.6469 4.7775", "O 3.2424 0.6146 2.4444", "O 1.3715 1.1462 4.2499", "O 2.7673 2.5007 0.6389"], "static_permittivity_in_r2SCAN_xx_yy_zz": [4.4, 4.4, 4.6], "supercells": {"small": {"atoms": 72, "nearest_image_Å": 10.1}, "main": {"atoms": 144, "nearest_image_Å": 13, "matrix": [[-2, 1, 0], [-2, -3, 0], [2, 1, 2]], "k_point": [0.23, -0.23, -0.25]}, "large": {"atoms": 288, "nearest_image_Å": 16.9}}}, "notes_on_the_results": {"notes_with_values_in_HSE06_unless_they_name_another_method": ["B_Si(+2) has a state in which atoms of the host have joined or left their sites to take the further holes, which isn't counted. It would lie under the less positive charges for a Fermi level below 0.50 eV.", "v_O(-2) has a state in which atoms of the host have left their sites to take the further electrons, which isn't counted. It would lie under the more positive charges for a Fermi level above 7.60 eV."]}, "run_times": ["search of many r²SCAN relaxations, four at a time, in the small cell, 11 runs (71 to 72 atoms): 489 to 2,064 s each on 16 vCPUs (AMD EPYC).", "r²SCAN relaxation, in the main cell, 41 runs: 29 to 221 s each on 8 vCPUs (AMD EPYC).", "HSE06 band edges, in the primitive cell (9 atoms): 14 s on 32 vCPUs (AMD EPYC).", "r²SCAN band edges, in the primitive cell, 2 runs (9 atoms): 5 to 16 s each on 32 vCPUs (AMD EPYC).", "HSE06 relaxation, in the main cell, 16 runs: 5 to 15 s each on one H100.", "r²SCAN relaxation, in the large cell: 27 s on 32 vCPUs (AMD EPYC).", "r²SCAN relaxation, in the large cell, 3 runs: 5 to 7 s each on one H100.", "PBE0 relaxation, in the main cell, 4 runs: 5 to 7 s each on one H100.", "PBE0 band edges, in the primitive cell (9 atoms): 12 s on 32 vCPUs (AMD EPYC)."]}